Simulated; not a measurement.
{"formula": "ZrV2F8", "space_group": "C2/m", "property": "refractive index and optical absorption", "method": {"name": "r²SCAN+U by independent particles, moved to HSE06's gap, without excitons, local fields, phonons or spin–orbit coupling", "program": "dft", "known_error": "We have no test on magnets, and in our tests on 54 other crystals with direct gaps over 1.2 eV, it missed the refractive index measured below the gap by 3% on average."}, "notes": ["In a magnet one shift for all transitions is crude, and those within an ion's own shell, which colour many such crystals, are missing.", "The onsets share the error of HSE06's gap. In our tests on 44 magnetic insulators of 3d metals, HSE06 missed the measured gap, mostly an edge of absorption, by 0.7 eV on average, and was usually too wide.", "Coordinates of k are in the reciprocal axes of the conventional cell.", "The remaining notes are on the crystal's structure and ground state.", "In our tests on five chlorides and bromides, the gap in r²SCAN with a U was up to 1.5 eV too narrow. We have tested no fluoride, whose gap may be several eV too narrow.", "r²SCAN+U can choose the wrong magnetic order, or give one to a crystal that really has none."], "structure": {"cell": {"a": 9.598, "b": 7.115, "c": 4.283, "beta": 93.9}, "sites": [["Zr", "2a", 0, 0, 0], ["V", "4i", 0.3824, 0, 0.737], ["F", "4i", 0.1679, 0, 0.7445], ["F", "4i", 0.4003, 0, 0.2404], ["F", "8j", 0.099, 0.2093, 0.2457]], "relaxed_in": "r²SCAN+U (U = 1 eV on V)", "starting_structure": "a calculated one from the Alexandria database"}, "values": {"refractive_index_at_long_wavelengths": 1.6, "electronic_permittivity": 2.56, "refractive_index_at_589_nm": 1.64, "refractive_index_at_589_nm_by_polarisation": {"nearly perpendicular to the ab plane": 1.56, "at 6° from a": 1.67, "along b": 1.69}, "birefringence_at_long_wavelengths": 0.083, "birefringence_at_589_nm": 0.121, "abbe_number": 14, "onset_of_direct_absorption_at_1_per_μm_eV": 3.37, "onset_above_band_gap_eV": 0.38, "onset_of_direct_absorption_at_10_per_μm_eV": 3.41, "direct_absorption_at_589_nm_per_μm": 0, "efficiency_of_an_ideal_solar_cell_0.5_μm_thick_by_direct_absorption_percent": 1.8}, "ground_state": {"method": "r²SCAN+U", "program": "dft", "energy_above_hull_meV_per_atom": 60, "magnetic_order": "antiferromagnetic"}, "notes_on_the_results": {"notes": ["Every transition is moved up by 1.03 eV, which makes the least direct gap 3.10 eV, as in HSE06. The band gap in HSE06 is 2.98 eV, and without phonons nothing is absorbed between the two.", "The transition across r²SCAN+U's least direct gap, at the zone-boundary point k = (1, 0, 0), is forbidden or nearly so: its Kane energy 2|p|²/m is under 0.01 eV. No transition at that point up to 3.0 eV higher has a mean Kane energy of 1 eV.", "The polarisations' onsets lie close together: their spread, from where one reaches 1 per μm to where all do, is 0.08 eV.", "Up to 10 eV, the mean ε₂, smoothed by 0.1 eV, has 5 peaks, of which the lowest in energy and the most prominent are 2.3 at 3.7 eV, 0.58 at 6.2 eV, 1.7 at 9.0 eV and 1.9 at 9.5 eV.", "Sunlight (AM1.5G) offers 2.0 mA/cm² above the band gap of 2.98 eV, of which a film 500 nm thick on a mirror, with no reflection at its front, absorbs 0.7 by direct transitions. With only the radiative loss of a perfect absorber with that gap, a film's efficiency would be 1.8%."]}, "run_times": {"this_property": ["HSE06 single point with band energies (11 atoms, 50 k-points, bands at 4 k-points, spin-polarised): 31 s on 16 vCPUs (AMD EPYC).", "r²SCAN+U single point with independent-particle optics (11 atoms, 288 k-points, 144-point k-mesh for the optics, 95 bands, k·p interpolation between the k-points, spin-polarised): 42 s on 16 vCPUs (AMD EPYC).", "r²SCAN+U single point with independent-particle optics (11 atoms, 288 k-points, 1 k-point for the optics, 32 empty bands, spin-polarised): 42 s on 16 vCPUs (AMD EPYC).", "Together these used 31 vCPU-minutes."]}}